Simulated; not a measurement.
{"formula": "NdGa2Al2", "space_group": "I4/mmm", "property": "orbital make-up of the electronic states", "method": {"name": "r²SCAN, with Löwdin's projections of the states", "program": "our DFT code", "known_error": "In our tests on 61 crystals, our DFT code and VASP agreed within 0.05 eV on a centre and 1 point on a share nine times in ten, but another choice of orbitals often changes a share by 10 to 60% of itself, and typically moves a centre by 0.1 eV, or by 0.3 for an early metal's d and 0.7 for a metal's p."}, "notes": ["Our DFT code projects the states on free atoms' orbitals, made orthogonal by Löwdin's method, and our own script averages over energy, so counts and shares are approximate.", "A shell's centre is the mean energy of the middle 80% of its filled states, over all its element's atoms, and its marks are the means around their 10% and 90% points. Its count includes its share of the bonds, so a formally empty shell has one too.", "Energies are from the Fermi level, and states are counted down to −17 eV. A shell may have gaps between its marks, so its centre is a mean and needn't be a level. Weight in a distant band can pull a mark far out, and the centre too.", "Densities of states are of both spins, and are converged to about 5%, except beside narrow peaks and in dips. Those at the Fermi level are averaged over about 0.1 eV, so beside a steep edge they take in its tail.", "The rest of the states lies in shells that aren't named, such as most elements' outer s, or in no orbital, as between the atoms. Most metals' empty p shells aren't projected on, so their neighbours' counts and shares take in part of that weight.", "The d shell of Nd is wide enough to take in part of the neighbours' states, so its weight in the filled states and at the Fermi level can be too high.", "The remaining notes are on the crystal's structure and ground state.", "Nd is calculated as trivalent, with its 4f electrons held in the core, so their moment and levels are left out. Its PAW file is pslibrary's, regenerated with an added f projector that was set by agreement with VASP."], "values": {"filled_shells": {"Nd 5d": {"electrons_per_atom": 2.3, "centre_eV": -2.47, "lower_mark_eV": -7.0, "upper_mark_eV": -0.3}, "Ga 4s": {"electrons_per_atom": 1.0, "centre_eV": -7.18, "lower_mark_eV": -9.9, "upper_mark_eV": -1.8}, "Ga 4p": {"electrons_per_atom": 2.3, "centre_eV": -3.54, "lower_mark_eV": -7.4, "upper_mark_eV": -1.0}, "Al 3p": {"electrons_per_atom": 2.0, "centre_eV": -4.3, "lower_mark_eV": -8.9, "upper_mark_eV": -1.3}}, "states_at_the_fermi_level_per_eV_per_atom": 0.4, "mean_states_per_eV_per_atom_in_ranges_from_the_fermi_level": {"−1.5 to 0 eV": 0.3, "−0.3 to 0 eV": 0.43, "0 to 0.3 eV": 0.35, "0 to 1.5 eV": 0.44}, "shares_at_the_fermi_level_percent": {"Nd 5d": 34, "Ga 4p": 31, "Al 3p": 14, "Ga 4s": 10, "the rest": 11}, "states_at_the_fermi_level_per_eV_per_atom_of_its_element": {"Nd 5d": 0.69, "Ga 4s": 0.097, "Ga 4p": 0.32, "Al 3p": 0.14}}, "structure": {"cell": {"a": 4.195, "c": 11.138}, "sites": [["Nd", "2a", 0, 0, 0], ["Ga", "4e", 0, 0, 0.3884], ["Al", "4d", 0, 0.5, 0.25]], "relaxed_in": "r²SCAN", "starting_structure": "a calculated one from the Materials Project"}, "ground_state": {"method": "r²SCAN", "program": "our DFT code", "energy_above_hull_meV_per_atom": 4, "magnetic_order_without_4f_moments": "none"}, "notes_on_the_results": {"notes": ["Within 1.5 eV of the Fermi level the density of states, per eV and atom and averaged over about 0.1 eV, is highest (0.74) at +1.40 eV. Within 1.5 eV of the Fermi level it is lowest (0.17) at −1.05 eV."]}, "run_times": {"this_property": ["Our DFT code, r²SCAN single point with density of states (5 atoms, 9×9×9 k-mesh, 17×17×17 k-mesh for the density of states): 27 s on 4 vCPUs (AMD EPYC)."]}}